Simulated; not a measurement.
{"property": "XPS core-level shifts at a defect", "host": "rutile GeO₂", "formula": "GeO2", "space_group": "P4_2/mnm", "defect": "Al on a site of Ge next to Si on a site of Ge", "symbol": "Al_Ge–Si_Ge(-1)", "charge": -1, "series": ["Core-level shifts of Al in rutile GeO₂", "Core-level shifts of Si in rutile GeO₂", "Core-level shifts of the host's atoms around a guest on a site of Ge next to Si on a site of Ge in rutile GeO₂"], "method": "Every value is calculated by DFT, and not measured, in the plane-wave PAW program VASP 6.6.1. The cell has 144 sites, on a lattice from r²SCAN in our DFT code, with one mean-value k-point, a cutoff of 410 eV, a finer grid for the density than usual and the PAW files Al_GW, Ge_d_GW, O and Si_GW. The start is the lowest state of this charge in an earlier search of many sites, shapes and spins, in r²SCAN and HSE06. Its relaxation is in the meta-GGA r²SCAN, as a closed shell. That state's bonds, charges and core levels are used to choose at most three atoms, within 5.5 Å of the defect. On that structure, r²SCAN, the screened hybrid HSE06 and the GGA PBEsol give each one's binding energy as the difference of two total energies (ΔSCF), without and with a whole core hole. Its electron leaves the cell, the valence electrons relax, and the atoms and the other core electrons are held. The hole has no spin, and there is no spin–orbit coupling. Such an energy holds a constant of the PAW file, so only its shift is given, from a reference in the same supercell. Our own code aligns each cell with the perfect one by its far atoms' core levels, and takes out the potential of a charged defect's images, as Kumagai and Oba's point charges (Phys. Rev. B 89, 195205) in the crystal's calculated static permittivity. Bader charges are from critic2, with the smooth valence density summed in the whole density's basins, so they can differ from all-electron ones. The warm-ups start from neutral atoms' density, which in a charged cell draws a harmless warning from VASP's mixer (BRMIX).", "definitions": "A positive shift is to a higher binding energy. It's that between two peaks of one sample, with one Fermi level, in the limit of few defects. A defect that moves the Fermi level also moves all the peaks together, which isn't counted. A charged defect's own potential is counted, with no screening by free carriers or by a nearby defect of the other sign. The initial-state part is from the Kohn–Sham core level in the ground state, and the screening part is the rest, which is negative where the electrons screen the hole better than at the reference. The final state is the one that an SCF with a closed shell reached, and there are no satellites, widths or intensities. Few atoms lie beside a dilute defect, so a shift doesn't show that its peak could be seen. A small v is a vacancy.", "lab_check": "This method missed its lab check, whose mark was a mean miss of 25%. On 36 shifts of a host's atom with one or two known bonds changed, r²SCAN's mean miss was 0.63 eV, or 56% of the measured shifts' mean size (59% in HSE06 and 52% in PBEsol). Of the 34 that were measured at 0.3 eV or more, it gave 33 the right sign and 1 almost no shift, but it gave the smaller shift of Si–H in silicon the wrong sign. All are lines of O, C, Si, Ge or As, so no metal's line was checked, and none was measured at a lone defect in a bulk crystal. They are of the same bond at a surface, at an interface or in a film, where its strain, screening and charge differ. Our shift was too large in 13 of the 14 where our defect was charged (mostly O–H), and too small in 15 of the 22 where it was neutral. On 6 shifts between two forms of a guest, mostly in heavily doped or implanted samples, r²SCAN's mean miss was 2.55 eV (89%), with every sign right. Most of that miss is from two shifts in SiO₂ between forms of opposite charge, which it made about 2.5 times too large.", "known_error": "In our tests in r²SCAN, a cell about twice as large moved 35 shifts at 16 charged defects by a mean 0.02 eV (1.5% of their mean size) and at most 0.08, and 12 shifts at 6 neutral ones by a mean 0.04 eV (6%) and at most 0.15, at a deep defect in silicon. A cutoff of 600 eV with harder PAW files for the light elements moved 20 shifts by a mean 0.01 eV (0.7%). Like atoms' core levels in the perfect cells differ by up to 0.04 eV, and mostly by under 0.01, so a shift of under 0.1 eV means little. Searching 61 defects again, with three times the random moves, found a lower state at 7 of their 183 stable charges (4%).", "notes": ["In our tests on a few gas molecules, the frozen core of this PAW file for Al put two Al 2p shifts a mean 0.15 eV (12%) off all-electron ΔSCF's in PySCF.", "In our tests on a few gas molecules, the frozen core of this PAW file for Si made Si 2p shifts about 10% larger than all-electron ΔSCF's in PySCF with bonds to F or Cl, and about 20% with bonds to O."], "lines": [{"line": "Al 2p", "atom": "Al1", "which": "the defect's own Al", "neighbours_in_r²SCAN": "6 O at 1.89 to 1.91 Å", "Bader_charge_in_r²SCAN_e": 2.54, "against": "the line of Al_Ge(-1) in the same crystal", "shift_eV": {"r²SCAN": 0.09, "HSE06": 0.1, "PBEsol": 0.09}, "agreement_between_methods": "The three methods agree that it's within 0.1 eV of zero. They span 0.01 eV.", "parts_in_r²SCAN_eV": {"initial_state": 0.09, "screening": 0.0}, "alignment_and_images_included_in_r²SCAN_eV": 0.02, "reference_sites_in_r²SCAN": [{"neighbours": "6 O at 1.88 to 1.92 Å", "Bader_charge_e": 2.54}]}, {"line": "Si 2p", "atom": "Si2", "which": "the defect's own Si", "neighbours_in_r²SCAN": "6 O at 1.76 to 1.85 Å", "Bader_charge_in_r²SCAN_e": 3.25, "against": "the line of Si_Ge(0) in the same crystal", "shift_eV": {"r²SCAN": -0.45, "HSE06": -0.45, "PBEsol": -0.43}, "agreement_between_methods": "The three methods agree on the sign. They span 0.02 eV, or 5% of their mean size.", "parts_in_r²SCAN_eV": {"initial_state": -0.47, "screening": 0.02}, "alignment_and_images_included_in_r²SCAN_eV": -0.27, "reference_sites_in_r²SCAN": [{"neighbours": "6 O at 1.79 to 1.85 Å", "Bader_charge_e": 3.25}]}, {"line": "O 1s", "atom": "O4", "which": "the O whose bonds the defect changes most, or one of several such, which is on or near a site of its own, 1.8 Å from the nearest part of the defect", "neighbours_in_r²SCAN": "1 Si at 1.76 Å, 1 Ge at 1.88 Å and 1 Al at 1.89 Å", "Bader_charge_in_r²SCAN_e": -1.51, "against": "the line of O in the perfect crystal", "shift_eV": {"r²SCAN": -0.62, "HSE06": -0.66, "PBEsol": -0.6}, "agreement_between_methods": "The three methods agree on the sign. They span 0.06 eV, or 10% of their mean size.", "parts_in_r²SCAN_eV": {"initial_state": -1.02, "screening": 0.4}, "alignment_and_images_included_in_r²SCAN_eV": -0.25, "reference_sites_in_r²SCAN": [{"neighbours": "3 Ge at 1.88 to 1.91 Å", "Bader_charge_e": -1.29}]}], "structure_in_r²SCAN": {"shape": "One Al lies on a 6-fold site of Ge, with 6 O at 1.89 to 1.91 Å. One Si lies on a 6-fold site of Ge, with 6 O at 1.76 to 1.85 Å. Those two atoms are 2.80 Å apart.", "largest_force_eV_per_Å": 0.02, "triplet_above_the_closed_shell_at_this_structure_and_k_point_eV": 3.28, "nearest_and_most_shifted_atoms": {"columns": "atom, x, y and z (Å from the defect's middle), Bader charge (e), and initial-state shift (eV; Al 2p, Ge 2p, O 1s and Si 2p) from its own site in the perfect crystal, or for one of the defect's own atoms from its reference", "rows": ["Al1 0.000 0.000 -1.399 +2.54 +0.09", "Si2 0.000 0.000 1.399 +3.25 -0.47", "O3 0.831 -0.831 0.087 -1.51 -1.02", "O4 -0.830 0.831 0.087 -1.51 -1.02", "O5 -0.830 0.830 2.788 -1.40 -0.38", "O6 0.831 -0.830 2.788 -1.40 -0.38", "O7 1.310 1.310 1.435 -1.39 -0.41", "O8 -1.310 -1.310 1.435 -1.39 -0.41", "O9 -0.858 0.858 -2.853 -1.38 -0.93", "O10 0.858 -0.858 -2.853 -1.38 -0.93", "O11 -1.350 -1.350 -1.429 -1.36 -0.76", "O12 1.350 1.350 -1.430 -1.36 -0.76", "Ge13 0.000 0.000 -4.256 +2.58 -0.43", "Ge14 0.000 0.000 4.260 +2.57 -0.17", "O15 1.340 -3.053 -1.424 -1.29 -0.26", "O16 3.053 -1.340 -1.424 -1.29 -0.26"]}, "references": {"Al_Ge(-1)": "One Al lies on a 6-fold site of Ge, with 6 O at 1.88 to 1.92 Å.", "Si_Ge(0)": "One Si lies on a 6-fold site of Ge, with 6 O at 1.79 to 1.85 Å."}, "primitive_cell_Å": ["0.0000 0.0000 2.8701", "4.4116 0.0000 0.0000", "0.0000 4.4116 0.0000"], "supercell_matrix": [[3, 0, 2], [-3, 2, 0], [-3, 0, 2]], "nearest_image_Å": 12.3}, "run_times": ["r²SCAN relaxation in VASP, with core levels and a triplet's single point, 3 runs (144 atoms): 725 to 933 s each on 16 vCPUs (Intel Xeon).", "r²SCAN relaxation of the perfect cell in VASP, with core levels (144 atoms): 446 s on 16 vCPUs (AMD EPYC).", "r²SCAN single point in VASP, and its Bader charges in critic2, 4 runs (144 atoms): 378 to 622 s each on 16 vCPUs (AMD EPYC, Intel Xeon).", "r²SCAN single points without a core hole and with each, in VASP, from a semilocal warm-up, 4 runs (144 atoms): 425 to 1,634 s each on 16 vCPUs (AMD EPYC, Intel Xeon).", "HSE06 single point without a core hole, in VASP, from a semilocal warm-up, 4 runs (144 atoms): 932 to 1,397 s each on 16 vCPUs (AMD EPYC).", "HSE06 single point with a core hole, in VASP, from a semilocal warm-up, 6 runs (144 atoms): 923 to 1,680 s each on 16 vCPUs (AMD EPYC, Intel Xeon).", "PBEsol single points without a core hole and with each, in VASP, from a semilocal warm-up, 4 runs (144 atoms): 307 to 766 s each on 16 vCPUs (AMD EPYC, Intel Xeon).", "PBEsol single point without a core hole, in VASP, from a semilocal warm-up (144 atoms): 263 s on 16 vCPUs (AMD EPYC)."]}